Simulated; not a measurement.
{"formula": "KEuCu2Te4", "space_group": "P4mm", "property": "electric field gradients and quadrupole couplings", "method": {"name": "r²SCAN+rVV10", "program": "dft", "known_error": "In our tests on 74 crystals, none a known magnet or with a U, 83 quadrupole couplings lay typically 10% from the measured ones, but small ones can be far off, and in four salts with nearly degenerate d orbitals Fe's Mössbauer splittings were mostly 1.6 to 3 times too large."}, "notes": ["The gradients are for atoms at rest. Vzz is the tensor's principal value of largest size. A coupling is the size of eQVzz/h, for the isotope's tabulated quadrupole moment Q (Stone, IAEA, INDC(NDS)-0833, 2021). A site's number counts its element's sites in the structure's order.", "Spin–orbit coupling is left out, which can move the gradients at and beside Eu and Te. In our tests it moved some heavy elements' by next to nothing, and Bi's in Bi₂Se₃ by over half.", "We haven't compared a gradient at Eu with measurement, so the known error doesn't cover it.", "The gradients are those of the magnetic state, whose order, uneven filling of the orbitals or slight distortion can give a site a gradient or an asymmetry that the structure's symmetry forbids. Where it makes a site's atoms differ, the largest is given. An NQR line leaves out the hyperfine field of that order, which would split it.", "The remaining notes are on the crystal's structure and ground state.", "r²SCAN puts Eu's filled 4f levels too high, which narrows the gap of a compound of divalent Eu or closes it, and its volume can be 5% too small."], "caution": "Some of these results are doubtful; see the notes after them.", "structure": {"cell": {"a": 4.396, "c": 11.1}, "sites": [["K", "1a", 0, 0, 0], ["Eu", "1b", 0.5, 0.5, 0.4905], ["Cu", "2c", 0.5, 0, 0.7301], ["Te", "1a", 0, 0, 0.5857], ["Te", "1b", 0.5, 0.5, 0.859], ["Te", "2c", 0.5, 0, 0.261]], "relaxed_in": "r²SCAN+rVV10", "starting_structure": "a calculated one from the Materials Project"}, "values": {"sites": {"K": {"Vzz_1e21_V_per_m2": -0.17, "asymmetry": 0.0, "isotope": "39K", "quadrupole_coupling_size_MHz": 0.247, "highest_NQR_line_MHz": 0.124}, "Eu": {"Vzz_1e21_V_per_m2": 0.64, "asymmetry": 0.0, "isotope": "151Eu", "quadrupole_coupling_size_MHz": 13.9, "highest_NQR_line_MHz": 4.18}, "Cu": {"Vzz_1e21_V_per_m2": -1.8, "asymmetry": 0.09, "Vzz_axis": "at right angles to c", "isotope": "63Cu", "quadrupole_coupling_size_MHz": 9.56, "highest_NQR_line_MHz": 4.79}, "Te1": {"Vzz_1e21_V_per_m2": -8.9, "asymmetry": 0.0}, "Te2": {"Vzz_1e21_V_per_m2": 0.41, "asymmetry": 0.0}, "Te3": {"Vzz_1e21_V_per_m2": -55.3, "asymmetry": 0.04}}}, "ground_state": {"method": "r²SCAN+rVV10", "program": "dft", "energy_above_hull_meV_per_atom": 23, "magnetic_order": "ferromagnetic", "kind_of_order_is_decided_in_this_method": false}, "notes_on_the_results": {"notes": ["Among the atoms of Cu, Vzz lies along 2 different directions.", "By Löwdin's projections, Cu's d orbitals hold 9.85 electrons, and dxy + dx²−y² − (dxz + dyz)/2 − dz² is +0.01, with z along the axis of Vzz. These counts move charge from anions to cations, so they compare only between sites with like neighbours, and to about 0.03 electron. A positive imbalance makes Vzz more positive, but uneven p orbitals, which aren't counted, often outweigh it.", "At K, Eu, Te1, Te2 and Te3, a coarser mesh of k-points may change the gradient by up to a quarter, or by 0.04 × 10²¹ V/m² where it is small.", "The remaining notes are on the crystal's structure and ground state.", "The magnetic order is undecided, since the lowest states are too close to rank with confidence.", "r²SCAN+rVV10 can choose the wrong magnetic order in a metal."]}, "run_times": {"this_property": ["r²SCAN+rVV10 single point with electric field gradients, 2 runs (8 atoms, spin-polarised): 83 s (800 k-points) and 2.8 min (1,960 k-points) on 16 vCPUs (AMD EPYC).", "r²SCAN+rVV10 single point (8 atoms, 512 k-points, spin-polarised): 63 s on 16 vCPUs (AMD EPYC).", "Together these used 83 vCPU-minutes."]}}